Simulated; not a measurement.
{"formula": "Zr3NiIr2ZnGa2", "space_group": "Amm2", "property": "plasma frequency and Fermi velocity", "method": {"name": "r²SCAN", "program": "The DFT code and BoltzTraP2 26.3.1", "known_error": "In our tests on 28 metals, its plasma frequencies missed the measured ones by 13% in the median and were mostly too high, most of all in the magnets Fe and FeSn, at 1.7 and 2.6 times the measured."}, "notes": ["BoltzTraP2 interpolated the bands from 240 irreducible k-points. The sums over the Fermi surface are at 300 K, without spin–orbit coupling. The plasma frequency is Drude's, unscreened. All electrons are taken to have one mean free path λ, which isn't calculated. Correlations that make electrons heavier are left out."], "structure": {"cell": {"a": 3.355, "b": 12.391, "c": 7.18}, "sites": [["Zr", "2a", 0, 0, 0], ["Zr", "4d", 0, 0.1973, 0.3978], ["Ni", "2a", 0, 0, 0.6027], ["Ir", "4e", 0.5, 0.1683, 0.0966], ["Zn", "2b", 0.5, 0, 0.3413], ["Ga", "4e", 0.5, 0.1267, 0.7252]], "relaxed_in": "r²SCAN", "starting_structure": "a calculated one from the Open Quantum Materials Database"}, "values": {"plasma_frequency_eV": 3.3, "rms_fermi_velocity_1e5_m_per_s": 3.62, "resistivity_times_mean_free_path_1e-16_ohm_m2": 18.5, "lowest_plasma_frequency_eV": 2.01, "highest_plasma_frequency_eV": 4.86, "resistivity_times_mean_free_path_along_best_axis_1e-16_ohm_m2": 9.52, "resistivity_times_mean_free_path_along_worst_axis_1e-16_ohm_m2": 37.8}, "ground_state": {"method": "r²SCAN", "program": "dft", "energy_above_hull_meV_per_atom": 24, "magnetic_order": "none"}, "notes_on_the_results": {"notes": ["The plasma frequency is 4.86 eV along a, 2.23 along c and 2.01 along b, with a root mean square of 3.30. On their own k-mesh, these sums have 0.53 states per eV and atom at the Fermi level.", "The resistivity times λ is 9.52 × 10⁻¹⁶ Ω m² along a, 32.7 along c and 37.8 along b, with a harmonic mean of 18.5."]}, "run_times": {"this_property": ["r²SCAN single point with band energies (9 atoms, 288 k-points, bands at 96 k-points): 31 s on 4 vCPUs (AMD EPYC).", "r²SCAN single point with band energies, 2 runs (9 atoms, 288 k-points): 15 s (bands at 240 k-points) and 26 s (bands at 320 k-points) on 16 vCPUs (AMD EPYC).", "BoltzTraP2, band interpolation and Boltzmann transport, 2 runs (9 atoms, 6 bands): 5 s (96 irreducible k-points) and 5 s (240 irreducible k-points) on 4 vCPUs (AMD EPYC).", "Together these used 14 vCPU-minutes."]}}